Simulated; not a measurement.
{"formula": "RhPd3As2", "space_group": "Ibam", "property": "Bader charges", "method": {"name": "r²SCAN, with Bader's analysis of the density", "program": "our DFT code", "known_error": "In our tests on over 100 crystals, our DFT code's and VASP's mean charges of an element differed by 0.01 e in the median, and by about 0.3 e at most, in perchlorates, where our DFT code's match a calculation with all the electrons."}, "notes": ["Sites are numbered by element in the order of the structure's list, and are given only where an element's atoms differ by 0.05 e or more.", "A Bader charge is not an oxidation state: in a salt it's usually smaller, and in an alloy it also counts how the atoms share the space.", "Our own script averages the atoms' charges, and gives any maximum of the density on a bond between two like atoms of a non-metal or metalloid to those atoms.", "Electrons between the atoms, as in an electride, count as an atom's unless the density has a maximum there."], "structure": {"cell": {"a": 5.546, "b": 12.351, "c": 5.551}, "sites": [["Rh", "4a", 0, 0, 0.25], ["Pd", "4b", 0.5, 0, 0.25], ["Pd", "8j", 0.2431, 0.1815, 0], ["As", "8j", 0.2331, 0.8753, 0]], "relaxed_in": "r²SCAN", "starting_structure": "a calculated one from the Alexandria database"}, "values": {"mean_charges_e": {"Rh": -0.14, "Pd": -0.03, "As": 0.12}, "charges_of_unlike_sites_e": {"Pd1": -0.1, "Pd2": 0.0}, "mean_basin_volumes_Å3": {"Rh": 14.5, "Pd": 16.6, "As": 15.3}}, "ground_state": {"method": "r²SCAN", "program": "our DFT code", "energy_above_hull_meV_per_atom": 46, "magnetic_order": "none"}, "run_times": {"this_property": ["Our DFT code, r²SCAN single point with Bader charges (12 atoms, 480 k-points): 24 s on 16 vCPUs (Intel Xeon)."]}}